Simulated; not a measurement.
{"subject": "Segregation of Cu in place of Al to the coincidence interface of Al3Sc(111) with two sheets of graphene", "series": ["Guests in place of Al at the coincidence interface of Al3Sc(111) with two sheets of graphene, in which the guest changes", "Cu in place of Al at the interfaces of Al3Sc (L12), in which the other material or the faces that meet changes"], "method": "Plane-wave PAW r²SCAN+rVV10 in our DFT code, at a cutoff of 450 eV, with no spin–orbit coupling, zero-point energy or entropy. The periodic cell has 136 sites and one guest for every 0.87 nm² of the interface, 10.0 Å from its images. Its size is fixed, and its second interface, whose atoms are held, is 15.6 Å away across the Al3Sc. The learned potential PET-MAD proposed forms at the interface from 57 starts. r²SCAN+rVV10 relaxed 6 of those forms, mostly the likeliest to be lowest. The perfect crystal, in a cell of 108 sites, was searched likewise. Throughout, the perfect crystal included, the guest replaces one Al atom. It may prefer another sort of site, which isn't compared here. A guest beside a vacancy wasn't tried, and a large one may lie lower there. Nor was it tried on the sites of the C or inside that, where it may lie lower. Relaxations ran to 0.015 eV/Å, looser than the program's default, on 4 k-points with a Gaussian smearing of 0.25 eV. Each energy is a single point on 28 k-points, at a smearing of 0.15 eV, with a search for lower electronic states, extrapolated to no smearing. In those the program solves a few k-points and interpolates to the rest, which isn't its default, and the search's trials take a coarser mesh. The other cells' meshes are about as dense. The other methods are such single points on r²SCAN+rVV10's lowest structures, scaled to their own volume of Al3Sc: rev-vdW-DF2 (390 eV, lengths × 1.0035) and RPBE+D4 (390 eV, lengths × 0.9961). Neighbours are an element's atoms up to 1.25 times as far as its nearest. A segregation energy is a form's energy less that of the guest's lowest form in the perfect crystal, so a negative one means that the interface binds it. Whether the guest would dissolve or precipitate isn't tested.", "known_errors": "In our tests on 6 cases at interfaces, twice the area moved the lowest segregation energy by 0.04 eV on average (8% of the mean size, and at most 0.11 eV), and the change in the work of separation by 0.07 eV on average (8% of the mean size, and at most 0.18 eV). Harder searches on other potentials found a form over 0.05 eV lower, in the bulk or at the interface, in none of 20 random cases, and on the faces in 4 of 20. None of those tests had a compound wire or SiO2. ", "lab_check": "Too few measurements could be compared to pass or fail our segregation energies at interfaces. Against the only one, a loosely measured enthalpy at Al's interface with Al₂O₃, r²SCAN bound the guest too weakly, by 57% of the measured size.", "clean_interface": {"method": "r²SCAN+rVV10", "surface_cells_of_wire_and_partner": [3, 16], "angle_between_their_shortest_lattice_vectors_deg": 30.0, "wire_strain_percent": 0, "partner_principal_strains_percent": [1.8, 1.8], "wire_thickness_A": 15.6, "partner_thickness_A": 7.0, "wire_atoms_in_a_full_layer": 12, "wire_atoms_added_at_the_interface": 0, "wires_outer_layers": [{"atoms": 12, "spacing_from_the_partners_first_layer_A": 3.65}], "pairs_across_the_interface": {"Al-C": {"shortest_A": 3.61}, "Sc-C": {"shortest_A": 3.73}}, "work_of_separation_J_m2": 0.34, "work_of_parting_one_layer_within_the_wire_J_m2": 2.62, "found_by": "learned potentials' searches over translations and the number of the wire's formula units, with the lowest forms relaxed in r²SCAN+rVV10. The orientation and termination were chosen, and the interface was kept sharp."}, "in_the_perfect_crystal": [{"form": "in place of Al", "r²SCAN+rVV10": {"site_without_the_guest": {"neighbours": "4 Sc at a mean 2.89 Å and 8 Al at a mean 2.89 Å", "Voronoi_volume_A3": 17.0}, "guest_to_neighbours_A": {"Al": [2.81, 2.82, 2.82, 2.82, 2.82, 2.82, 2.82, 2.82], "Sc": [2.91, 2.91, 2.91, 2.91]}, "guest_Voronoi_volume_A3": 16.3, "largest_move_of_the_host_A": 0.07, "guest_Bader_charge_e": -0.95}}], "at_the_interface": [{"form": "in place of Al, 4.2 Å from the plane", "such_places_per_nm2": 3.47, "r²SCAN+rVV10": {"site_without_the_guest": {"neighbours": "8 Al at a mean 2.91 Å and 4 Sc at a mean 2.89 Å", "Voronoi_volume_A3": 17.2}, "guest_to_neighbours_A": {"Al": [2.79, 2.8, 2.82, 2.83, 2.85, 2.85, 2.86, 2.87], "Sc": [2.91, 2.91, 2.91, 2.93]}, "guest_Voronoi_volume_A3": 16.5, "largest_move_of_the_host_A": 0.13, "guest_Bader_charge_e": -0.95, "segregation_energy_eV": 0.45}}, {"form": "in place of Al, 4.2 Å from the plane", "such_places_per_nm2": 3.47, "r²SCAN+rVV10": {"site_without_the_guest": {"neighbours": "8 Al at a mean 2.91 Å and 4 Sc at a mean 2.89 Å", "Voronoi_volume_A3": 17.2}, "guest_to_neighbours_A": {"Al": [2.79, 2.8, 2.83, 2.83, 2.86, 2.86, 2.87, 2.88], "Sc": [2.9, 2.91, 2.91, 2.92]}, "guest_Voronoi_volume_A3": 16.6, "largest_move_of_the_host_A": 0.19, "guest_Bader_charge_e": -0.95, "segregation_energy_eV": 0.45}}, {"form": "in place of Al, 4.2 Å from the plane (the tightest site)", "such_places_per_nm2": 3.47, "r²SCAN+rVV10": {"site_without_the_guest": {"neighbours": "8 Al at a mean 2.91 Å and 4 Sc at a mean 2.89 Å", "Voronoi_volume_A3": 17.2}, "guest_to_neighbours_A": {"Al": [2.8, 2.8, 2.82, 2.82, 2.84, 2.84, 2.86, 2.88], "Sc": [2.91, 2.91, 2.91, 2.93]}, "guest_Voronoi_volume_A3": 16.5, "largest_move_of_the_host_A": 0.2, "guest_Bader_charge_e": -0.95, "segregation_energy_eV": 0.46}}, {"form": "in place of Al, 1.8 Å from the plane", "such_places_per_nm2": 3.47, "r²SCAN+rVV10": {"site_without_the_guest": {"neighbours": "6 Al at a mean 2.90 Å, 3 Sc at a mean 2.93 Å and 12 C at a mean 4.26 Å", "Voronoi_volume_A3": 21.3}, "guest_off_that_site_A": 0.43, "guest_to_neighbours_A": {"Al": [2.58, 2.58, 2.66, 2.67, 3.17, 3.18], "Sc": [2.78, 2.89, 2.9]}, "guest_Voronoi_volume_A3": 20.0, "largest_move_of_the_host_A": 0.24, "guest_Bader_charge_e": -1.15, "segregation_energy_eV": 0.55}}, {"form": "in place of Al, 1.8 Å from the plane (the roomiest site)", "such_places_per_nm2": 3.47, "r²SCAN+rVV10": {"site_without_the_guest": {"neighbours": "6 Al at a mean 2.90 Å, 3 Sc at a mean 2.94 Å and 10 C at a mean 4.16 Å", "Voronoi_volume_A3": 21.4}, "guest_off_that_site_A": 0.43, "guest_to_neighbours_A": {"Al": [2.58, 2.58, 2.67, 2.67, 3.17, 3.17], "Sc": [2.78, 2.89, 2.89]}, "guest_Voronoi_volume_A3": 20.0, "largest_move_of_the_host_A": 0.17, "guest_Bader_charge_e": -1.14, "segregation_energy_eV": 0.56}}, {"form": "in place of Al, 1.8 Å from the plane", "such_places_per_nm2": 3.47, "r²SCAN+rVV10": {"site_without_the_guest": {"neighbours": "6 Al at a mean 2.90 Å, 3 Sc at a mean 2.94 Å and 10 C at a mean 4.16 Å", "Voronoi_volume_A3": 21.4}, "guest_off_that_site_A": 0.44, "guest_to_neighbours_A": {"Al": [2.58, 2.58, 2.67, 2.67, 3.16, 3.17], "Sc": [2.78, 2.89, 2.89]}, "guest_Voronoi_volume_A3": 20.0, "largest_move_of_the_host_A": 0.24, "guest_Bader_charge_e": -1.14, "segregation_energy_eV": 0.56}}], "lowest_form": {"segregation_energy_eV": {"r²SCAN+rVV10": 0.45, "rev-vdW-DF2": 0.46, "RPBE+D4": 0.45}, "agreement": "The methods agree on the sign. In r²SCAN+rVV10, rev-vdW-DF2 and RPBE+D4 the guest prefers the bulk. They span 0.01 eV, or 2% of the largest.", "second_code": "On the same structures and the relaxations' k-points, VASP's r²SCAN+rVV10 differs from our DFT code's by -0.002 eV, or 0.4% of the value."}, "cohesion": {"method": "The cell is parted between its two materials by 13 Å of vacuum, with a dipole correction, and relaxed. The change in the work of separation is the guest's energy on the faces less that in its lowest form at the interface (Rice and Wang's measure), so a positive one strengthens it and a negative one embrittles it. This is ideal brittle parting, with no plasticity, and it matters only as far as the guest gathers there. r²SCAN+rVV10 relaxed 2 of the potential's forms on the faces. The two materials stay joined at the cell's second interface.", "lab_check": "This sort missed its lab check, of the sign of a guest's effect on adhesion. With the guest in the lowest form that counted on either face, r²SCAN (in some cases r²SCAN+rVV10) had the right sign in 12 of 13 cases where it lowers a measured adhesion, and in 6 of 11 where it raises one (3 of 11 before we found values on oxides' faces unsound, and stopped counting them). With the guest kept on the wire's face those were 9 of 13 and 9 of 11. Most of the measurements are loose, and a bare face can be far more reactive than a real one.", "with_the_guest_on_the_face_of_the_wire": {"form": "in place of Al, 2.5 Å beneath the outermost plane of the face of Al3Sc", "r²SCAN+rVV10": {"site_without_the_guest": {"neighbours": "8 Al at a mean 2.91 Å and 4 Sc at a mean 2.88 Å", "Voronoi_volume_A3": 17.3}, "guest_to_neighbours_A": {"Al": [2.79, 2.8, 2.82, 2.82, 2.85, 2.86, 2.88, 2.89], "Sc": [2.88, 2.91, 2.91, 2.92]}, "guest_Voronoi_volume_A3": 16.5, "largest_move_of_the_host_A": 0.23, "guest_Bader_charge_e": -0.95, "change_in_work_function_eV": -0.03, "segregation_energy_eV": 0.48}, "change_in_work_of_separation_eV_per_guest": {"r²SCAN+rVV10": 0.03, "rev-vdW-DF2": 0.02, "RPBE+D4": 0.0}, "at_this_coverage": {"r²SCAN+rVV10": {"J_m2": 0.01, "percent_of_the_clean_work": 1.6}}, "agreement": "In r²SCAN+rVV10, rev-vdW-DF2 and RPBE+D4 the value is within 0.05 eV of zero."}, "with_the_guest_on_the_face_of_the_other_material": "No form there counted, so there's no value, though that parting may be the easier one."}, "structure": {"about": "The lowest form at the interface, relaxed in r²SCAN+rVV10, in Å, from the guest outwards. The interface is normal to z.", "cell": [[8.655, 4.997, 0.0], [-8.655, 4.997, 0.0], [0.0, 0.0, 22.606]], "atoms": "Cu 0.00 0.00 0.00; Al 1.41 -2.41 0.01; Al 2.80 -0.01 0.01; Al 0.00 1.62 -2.31; Al -1.41 -0.82 -2.31; Al -2.85 -0.01 0.02; Al -1.42 2.47 0.02; Al 0.02 -1.61 2.37; Al 1.41 0.79 2.37; Sc -1.45 0.84 2.37; Sc -1.45 -2.52 -0.03; Sc 1.46 2.52 -0.03; Sc 1.46 -0.85 -2.39; Al 2.89 1.66 -2.36; Al -2.88 1.66 -2.37; Al 0.01 -3.33 -2.36; Al 2.87 -1.65 2.45; Al -2.92 -1.64 2.45; Al -0.04 3.36 2.44; Sc 1.43 -4.15 2.30; Sc 4.31 0.84 2.30; Al -4.32 -2.47 0.01; Al -0.02 4.98 0.01; Sc -1.43 4.15 -2.36; Sc -4.31 -0.84 -2.36; Sc 4.32 -2.50 -0.04; Al 1.45 4.15 -2.37; Sc -1.43 0.82 -4.72; Al 1.45 0.82 -4.72; Al 0.01 -1.68 -4.72; Al 4.34 -0.84 -2.37; Al -4.34 0.81 2.45; Al -5.73 0.00 0.01; Al 0.01 3.32 -4.72; Al -2.87 -1.67 -4.72; Al 5.79 -0.03 0.02; Al 2.90 -1.68 -4.74; C -0.65 -0.38 6.09; C 0.07 0.86 6.09; C 0.07 -1.63 6.08; C 1.51 0.86 6.08; C -2.10 -0.38 6.09; Al -5.76 1.66 -2.37; Al -2.87 3.32 -4.73; Al -4.31 0.82 -4.73; Al -5.75 -1.63 2.44; Al 5.78 1.66 -2.37; C 1.51 -1.63 6.08; Sc 4.34 0.82 -4.73; C -0.65 2.11 6.09; C 2.23 -0.38 6.08; Al 5.79 -1.64 2.45; C -0.65 -2.88 6.07; C -2.82 0.87 6.09; C -2.10 2.11 6.09; C 2.23 2.11 6.07; C -2.82 -1.63 6.08; C 0.07 3.36 6.08; C -2.10 -2.88 6.07; C 2.23 -2.88 6.07; C 3.67 -0.39 6.07; C 1.51 3.36 6.08; Al -0.01 0.00 -7.12; C 0.07 -4.13 6.07; C 3.67 2.12 6.07; C -4.26 0.86 6.08; C -2.82 3.36 6.08; C 4.40 0.86 6.06; C -4.26 -1.63 6.08; Sc 1.46 2.48 -7.06; Sc -1.43 -2.51 -7.06; Al -5.75 -1.67 -4.73; Al 7.19 0.80 2.44; C -0.65 4.61 6.08; Al -1.43 2.45 -7.12; Al -2.85 0.00 -7.12; C 4.40 -1.63 6.08; Al 2.92 0.00 -7.13; Al 1.46 -2.55 -7.13; C -4.98 -0.38 6.08; C -4.98 2.11 6.08; C 5.84 0.86 6.07; Sc -4.31 2.48 -7.06; Sc -7.20 0.82 -4.73; Al 7.22 0.82 -4.73; Al 4.34 2.46 -7.12; C -6.42 -0.39 6.07; C 6.56 -0.38 6.08; Al 5.77 0.00 -7.12; Al -5.78 0.00 -7.13; C -7.14 0.86 6.06; C -0.70 -0.44 9.44; C 0.74 -0.44 9.44; Sc 1.46 -0.86 -9.42; C 1.46 0.81 9.43; C -1.42 0.81 9.44; C 0.74 2.06 9.43; C -0.70 2.06 9.44; C -1.42 -1.69 9.43; C 1.46 -1.69 9.44; Al -0.01 1.63 -9.57; Al -1.42 -0.83 -9.57; C 2.90 0.81 9.41; C -2.87 0.81 9.44; C -0.70 -2.94 9.43; C 0.74 -2.94 9.44; C -2.87 -1.69 9.43; C 2.90 -1.69 9.43; C 3.63 -0.44 9.41; C 1.46 3.31 9.43; C -1.42 3.31 9.44; C -3.59 -0.44 9.44; Al -2.84 1.63 -9.57; Al 2.93 1.63 -9.56; Al 0.04 -3.37 -9.57; C 3.63 2.06 9.41; C -3.59 2.06 9.43; Sc -1.42 4.14 -9.42; C -2.87 3.31 9.43; Sc -4.31 -0.86 -9.42; C 2.90 3.31 9.43; C -0.70 4.56 9.44; C 0.74 4.56 9.44; Al 4.35 -0.82 -9.56; C 5.07 -0.44 9.41; C -5.03 -0.44 9.44; C -5.03 2.06 9.43; C 5.07 2.06 9.41; C -5.75 0.81 9.44; C 5.79 0.81 9.41; Al -8.62 0.00 -7.12; Al 5.76 1.63 -9.56; Al -5.77 1.63 -9.57; C -7.19 0.81 9.43; C 7.23 0.81 9.43; Al -7.20 -0.83 -9.57"}, "run_times": ["r²SCAN+rVV10 stresses of the perfect crystal, for its lattice, in our DFT code (4 atoms): 7 s on 16 vCPUs (AMD EPYC).", "relaxations with the learned potential PET-MAD, which propose the guest's sites, 3 runs (108 to 136 atoms): 82 to 228 s each on 16 vCPUs (AMD EPYC, Intel Xeon).", "r²SCAN+rVV10 relaxation in our DFT code, 15 runs (108 to 136 atoms): 133 to 687 s each on 8 vCPUs (AMD EPYC, AMD EPYC 9755, Intel Xeon).", "r²SCAN+rVV10 single point, with a search for lower electronic states, in our DFT code, 2 runs (108 atoms): 282 to 336 s each on 8 vCPUs (AMD EPYC).", "rev-vdW-DF2 stresses of the perfect crystal, for its lattice, in our DFT code (4 atoms): 7 s on 16 vCPUs (AMD EPYC).", "rev-vdW-DF2 single point, with a search for lower electronic states, in our DFT code, 2 runs (108 atoms): 128 to 147 s each on 8 vCPUs (AMD EPYC, Intel Xeon).", "RPBE+D4 stresses of the perfect crystal, for its lattice, in our DFT code (4 atoms): 8 s on 16 vCPUs (AMD EPYC).", "RPBE+D4 single point, with a search for lower electronic states, in our DFT code, 2 runs (108 atoms): 73 to 256 s each on 8 vCPUs (AMD EPYC, Intel Xeon).", "r²SCAN+rVV10 single point, with a search for lower electronic states, in our DFT code, 10 runs (136 atoms): 256 to 964 s each on 16 vCPUs (AMD EPYC, AMD EPYC 9755, Intel Xeon).", "rev-vdW-DF2 single point, with a search for lower electronic states, in our DFT code, 3 runs (136 atoms): 18 to 27 s each on one H100.", "rev-vdW-DF2 single point, with a search for lower electronic states, in our DFT code (136 atoms): 138 s on 16 vCPUs (AMD EPYC).", "RPBE+D4 single point, with a search for lower electronic states, in our DFT code, 3 runs (136 atoms): 17 to 22 s each on one H100.", "RPBE+D4 single point, with a search for lower electronic states, in our DFT code (136 atoms): 151 s on 16 vCPUs (AMD EPYC 9755)."]}